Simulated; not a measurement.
{"material": "amorphous Nb₀.₈Ti₀.₂O₂.₀₆N₀.₂₃ on 4H-SiC", "family": "amorphous insulators on GaN and silicon carbide", "design": {"channel": "4H-SiC", "host": "Nb", "guest": "Ti", "share": 0.2, "nitrogen": 0.1}, "what": "one periodic stack of amorphous Nb₀.₈Ti₀.₂O₂.₀₆N₀.₂₃ and 4H-SiC(0001), with two interfaces", "formula": "Nb24Ti6C120H24N8O72Si120", "method": "Quenched from the melt with the learned potential PET-MAD, and partly relaxed in r²SCAN with the channel's inner planes held. The barriers use this stack's line-up, HSE06 edges for the channel, and dielectric-dependent PBE0 edges for the vibrating glass. The channel is two mirrored halves, whose backs are capped with hydrogen and face each other across a gap.", "check_against_measurements": {"summary": "Barriers for holes were compared with 18 photoemission values from three groups, mostly of simple oxides on GaN. A change of insulator within one group's values was 0.63 eV off, against 1.03 eV for predicting no change, but among the metal oxides alone it was hardly better than predicting no change. Barriers for electrons failed the same check (1.6 eV off, no better than no change), and oxynitrides, the interface's own dipole and the other properties are unchecked.", "properties": {"barrier for holes": {"bar": "missed, with an error in a change of 0.63 eV, where 0.5 was allowed and predicting no change gives 1.03", "least_change_taken_as_resolved": "0.65 eV"}}, "failed": {"barrier for electrons": "an error in a change of 1.63 eV, against a bar of 0.50 and 1.60 for predicting no change"}}, "known_limit": "Against 12 measured cases on GaN and SiC, ten of this method's conduction edges were within about 0.8 eV, as often high as low. MgO's was about 3 eV too low, and that of an oxide of Al and Ti 1.5 eV too high. So a change in the barrier for electrons between insulators was no better than predicting none.", "caveats": ["By our own rule, a cell is partly crystallised if its cations' strongest Bragg peak is over half a perfect crystal's. Glassy ones have 0.15 to 0.4 of it, and some lie between.", "The hybrid's gaps of these glasses can miss those of real films by about 2 eV either way. Silica's is 9.9 eV against a measured 8.9 (Afanas'ev and Stesmans, 2000), and MgO's barriers on GaN are 2.3 eV for holes and 0.1 for electrons, against a measured 1.2 and 2.8 (Supardan and colleagues, 2019)."], "quench_ps": 13.8, "partly_crystallised": false, "strongest_bragg_peak_of_the_cations": 0.304, "barriers_ev": {"electrons": -0.528, "holes": 1.779}, "r2scan_gap_at_one_k_point_ev": 0.12, "largest_force_left_ev_angstrom": 0.286, "structure_from_learned_potential": {"lattice_angstrom": [[9.228, 5.328, 0.0], [-9.228, 5.328, 0.0], [0.0, 0.0, 50.982]], "sites_fractional": [["Si", 0.9993, 0.5026, 0.5384], ["Si", 0.1689, 0.8335, 0.5374], ["Si", 0.998, 0.9998, 0.5381], ["Si", 0.1633, 0.3336, 0.5383], ["Si", 0.3309, 0.6652, 0.5375], ["Si", 0.3366, 0.1683, 0.5375], ["Si", 0.4965, 0.4991, 0.5375], ["Si", 0.6688, 0.8365, 0.5392], ["Si", 0.5004, 0.0011, 0.5365], ["Si", 0.6687, 0.3377, 0.5376], ["Si", 0.8326, 0.6674, 0.5376], ["Si", 0.8336, 0.1648, 0.5387], ["C", 0.166, 0.6659, 0.5249], ["C", 0.3339, 0.0011, 0.5249], ["C", 0.1668, 0.1667, 0.5263], ["C", 0.3317, 0.4998, 0.525], ["C", 0.4998, 0.8328, 0.5259], ["C", 0.5015, 0.3355, 0.5249], ["C", 0.6647, 0.6674, 0.5261], ["C", 0.8333, 0.0004, 0.525], ["C", 0.6683, 0.1691, 0.5259], ["C", 0.8342, 0.5017, 0.5249], ["C", 0.0009, 0.8346, 0.5259], ["C", 0.9971, 0.3339, 0.526], ["Si", 0.1663, 0.666, 0.4882], ["Si", 0.3332, 0.0002, 0.488], ["Si", 0.1665, 0.1667, 0.4887], ["Si", 0.3329, 0.4999, 0.4882], ["Si", 0.5001, 0.8329, 0.4885], ["Si", 0.5004, 0.334, 0.4881], ["Si", 0.6662, 0.667, 0.4887], ["Si", 0.8333, 0.0, 0.4884], ["Si", 0.6675, 0.1674, 0.4885], ["Si", 0.8335, 0.5002, 0.4882], ["Si", 0.0, 0.8336, 0.4885], ["Si", 0.9992, 0.3334, 0.4887], ["C", 0.1667, 0.5, 0.4759], ["C", 0.3333, 0.8333, 0.4759], ["C", 0.1667, 1.0, 0.4759], ["C", 0.3333, 0.3333, 0.4759], ["C", 0.5, 0.6667, 0.4759], ["C", 0.5, 0.1667, 0.4759], ["C", 0.6667, 0.5, 0.4759], ["C", 0.8333, 0.8333, 0.4759], ["C", 0.6667, 1.0, 0.4759], ["C", 0.8333, 0.3333, 0.4759], ["C", 0.0, 0.6667, 0.4759], ["C", 0.0, 0.1667, 0.4759], ["Si", 0.1667, 0.5, 0.4388], ["Si", 0.3333, 0.8333, 0.4388], ["Si", 0.1667, 1.0, 0.4388], ["Si", 0.3333, 0.3333, 0.4388], ["Si", 0.5, 0.6667, 0.4388], ["Si", 0.5, 0.1667, 0.4388], ["Si", 0.6667, 0.5, 0.4388], ["Si", 0.8333, 0.8333, 0.4388], ["Si", 0.6667, 1.0, 0.4388], ["Si", 0.8333, 0.3333, 0.4388], ["Si", 0.0, 0.6667, 0.4388], ["Si", 0.0, 0.1667, 0.4388], ["C", 0.1667, 0.6667, 0.4264], ["C", 0.3333, 0.0, 0.4264], ["C", 0.1667, 0.1667, 0.4264], ["C", 0.3333, 0.5, 0.4264], ["C", 0.5, 0.8333, 0.4264], ["C", 0.5, 0.3333, 0.4264], ["C", 0.6667, 0.6667, 0.4264], ["C", 0.8333, 0.0, 0.4264], ["C", 0.6667, 0.1667, 0.4264], ["C", 0.8333, 0.5, 0.4264], ["C", 0.0, 0.8333, 0.4264], ["C", 0.0, 0.3333, 0.4264], ["Si", 0.1667, 0.6667, 0.3894], ["Si", 0.3333, 0.0, 0.3894], ["Si", 0.1667, 0.1667, 0.3894], ["Si", 0.3333, 0.5, 0.3894], ["Si", 0.5, 0.8333, 0.3894], ["Si", 0.5, 0.3333, 0.3894], ["Si", 0.6667, 0.6667, 0.3894], ["Si", 0.8333, 0.0, 0.3894], ["Si", 0.6667, 0.1667, 0.3894], ["Si", 0.8333, 0.5, 0.3894], ["Si", 0.0, 0.8333, 0.3894], ["Si", 0.0, 0.3333, 0.3894], ["C", 1.0, 0.5, 0.3771], ["C", 0.1667, 0.8333, 0.3771], ["C", 0.0, 0.0, 0.3771], ["C", 0.1667, 0.3333, 0.3771], ["C", 0.3333, 0.6667, 0.3771], ["C", 0.3333, 0.1667, 0.3771], ["C", 0.5, 0.5, 0.3771], ["C", 0.6667, 0.8333, 0.3771], ["C", 0.5, 1.0, 0.3771], ["C", 0.6667, 0.3333, 0.3771], ["C", 0.8333, 0.6667, 0.3771], ["C", 0.8333, 0.1667, 0.3771], ["Si", 1.0, 0.5, 0.34], ["Si", 0.1667, 0.8333, 0.34], ["Si", 0.0, 0.0, 0.34], ["Si", 0.1667, 0.3333, 0.34], ["Si", 0.3333, 0.6667, 0.34], ["Si", 0.3333, 0.1667, 0.34], ["Si", 0.5, 0.5, 0.34], ["Si", 0.6667, 0.8333, 0.34], ["Si", 0.5, 1.0, 0.34], ["Si", 0.6667, 0.3333, 0.34], ["Si", 0.8333, 0.6667, 0.34], ["Si", 0.8333, 0.1667, 0.34], ["C", 0.1667, 0.6667, 0.3276], ["C", 0.3333, 0.0, 0.3276], ["C", 0.1667, 0.1667, 0.3276], ["C", 0.3333, 0.5, 0.3276], ["C", 0.5, 0.8333, 0.3276], ["C", 0.5, 0.3333, 0.3276], ["C", 0.6667, 0.6667, 0.3276], ["C", 0.8333, 0.0, 0.3276], ["C", 0.6667, 0.1667, 0.3276], ["C", 0.8333, 0.5, 0.3276], ["C", 0.0, 0.8333, 0.3276], ["C", 0.0, 0.3333, 0.3276], ["H", 0.1667, 0.6667, 0.3066], ["H", 0.3333, 0.0, 0.3066], ["H", 0.1667, 0.1667, 0.3066], ["H", 0.3333, 0.5, 0.3066], ["H", 0.5, 0.8333, 0.3066], ["H", 0.5, 0.3333, 0.3066], ["H", 0.6667, 0.6667, 0.3066], ["H", 0.8333, 0.0, 0.3066], ["H", 0.6667, 0.1667, 0.3066], ["H", 0.8333, 0.5, 0.3066], ["H", 0.0, 0.8333, 0.3066], ["H", 0.0, 0.3333, 0.3066], ["Si", 0.0024, 0.5021, 0.0005], ["Si", 0.1671, 0.8349, 0.0004], ["Si", 0.0046, 0.0018, 0.9997], ["Si", 0.1668, 0.3366, 0.9997], ["Si", 0.3352, 0.6683, 0.0002], ["Si", 0.3346, 0.1682, 0.0001], ["Si", 0.5024, 0.505, 0.9997], ["Si", 0.6673, 0.8354, 0.0], ["Si", 0.5014, 0.0044, 0.0], ["Si", 0.6657, 0.3343, 0.0006], ["Si", 0.8332, 0.6679, 0.0004], ["Si", 0.8322, 0.1656, 0.0002], ["C", 0.1689, 0.669, 0.0123], ["C", 0.3339, 0.0016, 0.0127], ["C", 0.1687, 0.1708, 0.0119], ["C", 0.3344, 0.5015, 0.0122], ["C", 0.5006, 0.8358, 0.012], ["C", 0.4994, 0.3363, 0.0122], ["C", 0.6675, 0.6694, 0.0126], ["C", 0.8354, 0.9999, 0.0119], ["C", 0.6676, 0.1688, 0.0128], ["C", 0.8347, 0.5011, 0.0121], ["C", 0.0, 0.8335, 0.0125], ["C", 0.9996, 0.3337, 0.0122], ["Si", 0.1672, 0.6673, 0.0494], ["Si", 0.3335, 0.0003, 0.0494], ["Si", 0.1671, 0.1677, 0.0492], ["Si", 0.3336, 0.5, 0.0493], ["Si", 0.5, 0.8338, 0.0492], ["Si", 0.4996, 0.3338, 0.0493], ["Si", 0.6668, 0.6673, 0.0494], ["Si", 0.8337, 0.9996, 0.0492], ["Si", 0.6668, 0.1671, 0.0495], ["Si", 0.8337, 0.5001, 0.0493], ["Si", 0.9998, 0.8333, 0.0494], ["Si", 0.9998, 0.3332, 0.0493], ["C", 0.1667, 0.5, 0.0616], ["C", 0.3333, 0.8333, 0.0616], ["C", 0.1667, 1.0, 0.0616], ["C", 0.3333, 0.3333, 0.0616], ["C", 0.5, 0.6667, 0.0616], ["C", 0.5, 0.1667, 0.0616], ["C", 0.6667, 0.5, 0.0616], ["C", 0.8333, 0.8333, 0.0616], ["C", 0.6667, 1.0, 0.0616], ["C", 0.8333, 0.3333, 0.0616], ["C", 0.0, 0.6667, 0.0616], ["C", 0.0, 0.1667, 0.0616], ["Si", 0.1667, 0.5, 0.0988], ["Si", 0.3333, 0.8333, 0.0988], ["Si", 0.1667, 1.0, 0.0988], ["Si", 0.3333, 0.3333, 0.0988], ["Si", 0.5, 0.6667, 0.0988], ["Si", 0.5, 0.1667, 0.0988], ["Si", 0.6667, 0.5, 0.0988], ["Si", 0.8333, 0.8333, 0.0988], ["Si", 0.6667, 1.0, 0.0988], ["Si", 0.8333, 0.3333, 0.0988], ["Si", 0.0, 0.6667, 0.0988], ["Si", 0.0, 0.1667, 0.0988], ["C", 0.1667, 0.6667, 0.1111], ["C", 0.3333, 0.0, 0.1111], ["C", 0.1667, 0.1667, 0.1111], ["C", 0.3333, 0.5, 0.1111], ["C", 0.5, 0.8333, 0.1111], ["C", 0.5, 0.3333, 0.1111], ["C", 0.6667, 0.6667, 0.1111], ["C", 0.8333, 0.0, 0.1111], ["C", 0.6667, 0.1667, 0.1111], ["C", 0.8333, 0.5, 0.1111], ["C", 0.0, 0.8333, 0.1111], ["C", 0.0, 0.3333, 0.1111], ["Si", 0.1667, 0.6667, 0.1482], ["Si", 0.3333, 0.0, 0.1482], ["Si", 0.1667, 0.1667, 0.1482], ["Si", 0.3333, 0.5, 0.1482], ["Si", 0.5, 0.8333, 0.1482], ["Si", 0.5, 0.3333, 0.1482], ["Si", 0.6667, 0.6667, 0.1482], ["Si", 0.8333, 0.0, 0.1482], ["Si", 0.6667, 0.1667, 0.1482], ["Si", 0.8333, 0.5, 0.1482], ["Si", 0.0, 0.8333, 0.1482], ["Si", 0.0, 0.3333, 0.1482], ["C", 1.0, 0.5, 0.1604], ["C", 0.1667, 0.8333, 0.1604], ["C", 0.0, 0.0, 0.1604], ["C", 0.1667, 0.3333, 0.1604], ["C", 0.3333, 0.6667, 0.1604], ["C", 0.3333, 0.1667, 0.1604], ["C", 0.5, 0.5, 0.1604], ["C", 0.6667, 0.8333, 0.1604], ["C", 0.5, 1.0, 0.1604], ["C", 0.6667, 0.3333, 0.1604], ["C", 0.8333, 0.6667, 0.1604], ["C", 0.8333, 0.1667, 0.1604], ["Si", 1.0, 0.5, 0.1975], ["Si", 0.1667, 0.8333, 0.1975], ["Si", 0.0, 0.0, 0.1975], ["Si", 0.1667, 0.3333, 0.1975], ["Si", 0.3333, 0.6667, 0.1975], ["Si", 0.3333, 0.1667, 0.1975], ["Si", 0.5, 0.5, 0.1975], ["Si", 0.6667, 0.8333, 0.1975], ["Si", 0.5, 1.0, 0.1975], ["Si", 0.6667, 0.3333, 0.1975], ["Si", 0.8333, 0.6667, 0.1975], ["Si", 0.8333, 0.1667, 0.1975], ["C", 0.1667, 0.6667, 0.2099], ["C", 0.3333, 0.0, 0.2099], ["C", 0.1667, 0.1667, 0.2099], ["C", 0.3333, 0.5, 0.2099], ["C", 0.5, 0.8333, 0.2099], ["C", 0.5, 0.3333, 0.2099], ["C", 0.6667, 0.6667, 0.2099], ["C", 0.8333, 0.0, 0.2099], ["C", 0.6667, 0.1667, 0.2099], ["C", 0.8333, 0.5, 0.2099], ["C", 0.0, 0.8333, 0.2099], ["C", 0.0, 0.3333, 0.2099], ["H", 0.1667, 0.6667, 0.2309], ["H", 0.3333, 0.0, 0.2309], ["H", 0.1667, 0.1667, 0.2309], ["H", 0.3333, 0.5, 0.2309], ["H", 0.5, 0.8333, 0.2309], ["H", 0.5, 0.3333, 0.2309], ["H", 0.6667, 0.6667, 0.2309], ["H", 0.8333, 0.0, 0.2309], ["H", 0.6667, 0.1667, 0.2309], ["H", 0.8333, 0.5, 0.2309], ["H", 0.0, 0.8333, 0.2309], ["H", 0.0, 0.3333, 0.2309], ["O", 0.4436, 0.9727, 0.6621], ["O", 0.1655, 0.8423, 0.9682], ["Ti", 0.7401, 0.1245, 0.8499], ["Ti", 0.1528, 0.4924, 0.9477], ["Nb", 0.8468, 0.0071, 0.5938], ["Nb", 0.945, 0.5827, 0.8347], ["O", 0.2745, 0.65, 0.6708], ["Nb", 0.0967, 0.393, 0.8351], ["O", 0.0794, 0.0434, 0.8629], ["O", 0.8209, 0.3927, 0.6231], ["O", 0.8231, 0.8068, 0.8856], ["Nb", 0.4835, 0.3317, 0.5946], ["O", 0.0779, 0.2971, 0.8698], ["O", 0.0682, 0.9569, 0.9177], ["O", 0.2908, 0.0546, 0.8326], ["O", 0.8329, 0.1475, 0.5709], ["O", 0.6438, 0.0114, 0.7053], ["O", 0.5792, 0.6283, 0.8634], ["N", 0.2103, 0.56, 0.6172], ["O", 0.1647, 0.3563, 0.9671], ["Nb", 0.3479, 0.0789, 0.6688], ["O", 0.5168, 0.5271, 0.9674], ["O", 0.3357, 0.3345, 0.6123], ["N", 0.5895, 0.8006, 0.6599], ["O", 0.8446, 0.4948, 0.9257], ["N", 0.1549, 0.2461, 0.6827], ["O", 0.7944, 0.8344, 0.6194], ["O", 0.233, 0.2742, 0.7513], ["O", 0.8587, 0.8663, 0.8296], ["O", 0.3618, 0.1803, 0.5692], ["Nb", 0.6735, 0.3726, 0.6469], ["O", 0.3204, 0.6554, 0.57], ["O", 0.1627, 0.0123, 0.6549], ["Nb", 0.6953, 0.496, 0.9445], ["O", 0.8176, 0.6512, 0.9683], ["O", 0.9956, 0.5194, 0.5707], ["Nb", 0.5097, 0.1608, 0.9407], ["O", 0.659, 0.1402, 0.9257], ["O", 0.4765, 0.4842, 0.57], ["N", 0.3423, 0.8477, 0.6166], ["O", 0.0562, 0.521, 0.8151], ["O", 0.0263, 0.5114, 0.9684], ["O", 0.7368, 0.4859, 0.8818], ["Nb", 0.3818, 0.7218, 0.644], ["O", 0.9814, 0.9977, 0.5704], ["O", 0.2081, 0.3623, 0.8101], ["Ti", 0.862, 0.4139, 0.8939], ["O", 0.3163, 0.0995, 0.7043], ["O", 0.8237, 0.1494, 0.9686], ["O", 0.3206, 0.583, 0.9224], ["O", 0.1834, 0.8278, 0.5688], ["O", 0.0324, 0.0057, 0.9683], ["O", 0.709, 0.5555, 0.6607], ["O", 0.9868, 0.1308, 0.6187], ["O", 0.4657, 0.2695, 0.6596], ["O", 0.3355, 0.0282, 0.9264], ["Nb", 0.0411, 0.1139, 0.6553], ["O", 0.8299, 0.6585, 0.5694], ["O", 0.9869, 0.5127, 0.8665], ["Nb", 0.6741, 0.0268, 0.6724], ["O", 0.8789, 0.0615, 0.9211], ["O", 0.4762, 0.3259, 0.8575], ["Nb", 0.1763, 0.6937, 0.5966], ["O", 0.6549, 0.8357, 0.9675], ["Nb", 0.8304, 0.5237, 0.5952], ["Nb", 0.5079, 0.6802, 0.9408], ["O", 0.0504, 0.7848, 0.8347], ["Nb", 0.7158, 0.8315, 0.8529], ["Nb", 0.2405, 0.2431, 0.7862], ["O", 0.5057, 0.0064, 0.5687], ["O", 0.6161, 0.9179, 0.8396], ["Nb", 0.5588, 0.4744, 0.8844], ["O", 0.5452, 0.3339, 0.9205], ["N", 0.6518, 0.4922, 0.6126], ["Nb", 0.2945, 0.478, 0.5937], ["O", 0.5213, 0.1934, 0.6159], ["O", 0.347, 0.3933, 0.8942], ["O", 0.603, 0.5987, 0.9201], ["O", 0.6833, 0.8531, 0.5709], ["O", 0.0036, 0.6715, 0.6118], ["N", 0.6479, 0.3367, 0.9671], ["N", 0.865, 0.0436, 0.6696], ["Ti", 0.1728, 0.9886, 0.9485], ["O", 0.5785, 0.8489, 0.9231], ["O", 0.335, 0.6552, 0.9676], ["Ti", 0.726, 0.0282, 0.9408], ["Nb", 0.4663, 0.2145, 0.829], ["O", 0.0547, 0.4266, 0.9141], ["Nb", 0.5133, 0.018, 0.6047], ["Ti", 0.0746, 0.9652, 0.8318], ["O", 0.8139, 0.0229, 0.8702], ["Nb", 0.1849, 0.1733, 0.714], ["O", 0.2564, 0.5521, 0.8569], ["O", 0.6726, 0.0162, 0.6167], ["O", 0.5109, 0.0204, 0.9682], ["O", 0.6026, 0.1598, 0.832], ["O", 0.4732, 0.6149, 0.6236], ["O", 0.6735, 0.3546, 0.57], ["Nb", 0.9562, 0.9902, 0.8941], ["O", 0.7646, 0.4984, 0.8249], ["O", 0.9031, 0.2366, 0.8306], ["N", 0.1617, 0.3489, 0.5714], ["O", 0.0253, 0.0199, 0.721], ["Nb", 0.2179, 0.4565, 0.8891], ["O", 0.3337, 0.1547, 0.9677], ["O", 0.7003, 0.2352, 0.6659], ["Nb", 0.6544, 0.6917, 0.6402], ["O", 0.7609, 0.2401, 0.8785], ["O", 0.4257, 0.2781, 0.7955], ["O", 0.1055, 0.0647, 0.7984]]}, "structure_after_r2scan": {"lattice_angstrom": [[9.228, 5.328, 0.0], [-9.228, 5.328, 0.0], [0.0, 0.0, 50.982]], "sites_fractional": [["Si", 0.9981, 0.5013, 0.5382], ["Si", 0.168, 0.8321, 0.5371], ["Si", 0.9977, 0.9982, 0.5378], ["Si", 0.1632, 0.3324, 0.5381], ["Si", 0.3303, 0.6643, 0.5375], ["Si", 0.3358, 0.1666, 0.5372], ["Si", 0.4957, 0.4977, 0.5372], ["Si", 0.6684, 0.8348, 0.5388], ["Si", 0.4999, 1.0, 0.5364], ["Si", 0.6678, 0.3366, 0.5374], ["Si", 0.8319, 0.6662, 0.5373], ["Si", 0.8333, 0.1629, 0.5387], ["C", 0.1654, 0.6646, 0.5249], ["C", 0.3334, 0.9997, 0.5248], ["C", 0.1662, 0.1653, 0.5261], ["C", 0.3314, 0.4992, 0.525], ["C", 0.4994, 0.8319, 0.526], ["C", 0.5006, 0.3341, 0.5248], ["C", 0.6641, 0.666, 0.526], ["C", 0.8329, 0.999, 0.5248], ["C", 0.668, 0.1679, 0.526], ["C", 0.8332, 0.5005, 0.5248], ["C", 0.0001, 0.8332, 0.5257], ["C", 0.9964, 0.3325, 0.526], ["Si", 0.1662, 0.6658, 0.4882], ["Si", 0.3332, 0.9999, 0.488], ["Si", 0.1664, 0.1664, 0.4887], ["Si", 0.3329, 0.4999, 0.4882], ["Si", 0.5, 0.8327, 0.4885], ["Si", 0.5004, 0.3338, 0.4881], ["Si", 0.666, 0.6667, 0.4886], ["Si", 0.8332, 0.9999, 0.4883], ["Si", 0.6675, 0.1673, 0.4885], ["Si", 0.8334, 0.5, 0.4882], ["Si", 1.0, 0.8334, 0.4885], ["Si", 0.999, 0.3331, 0.4887], ["C", 0.1667, 0.5, 0.4759], ["C", 0.3333, 0.8333, 0.4759], ["C", 0.1667, 1.0, 0.4759], ["C", 0.3333, 0.3333, 0.4759], ["C", 0.5, 0.6667, 0.4759], ["C", 0.5, 0.1667, 0.4759], ["C", 0.6667, 0.5, 0.4759], ["C", 0.8333, 0.8333, 0.4759], ["C", 0.6667, 1.0, 0.4759], ["C", 0.8333, 0.3333, 0.4759], ["C", 0.0, 0.6667, 0.4759], ["C", 0.0, 0.1667, 0.4759], ["Si", 0.1667, 0.5, 0.4388], ["Si", 0.3333, 0.8333, 0.4388], ["Si", 0.1667, 1.0, 0.4388], ["Si", 0.3333, 0.3333, 0.4388], ["Si", 0.5, 0.6667, 0.4388], ["Si", 0.5, 0.1667, 0.4388], ["Si", 0.6667, 0.5, 0.4388], ["Si", 0.8333, 0.8333, 0.4388], ["Si", 0.6667, 1.0, 0.4388], ["Si", 0.8333, 0.3333, 0.4388], ["Si", 0.0, 0.6667, 0.4388], ["Si", 0.0, 0.1667, 0.4388], ["C", 0.1667, 0.6667, 0.4264], ["C", 0.3333, 0.0, 0.4264], ["C", 0.1667, 0.1667, 0.4264], ["C", 0.3333, 0.5, 0.4264], ["C", 0.5, 0.8333, 0.4264], ["C", 0.5, 0.3333, 0.4264], ["C", 0.6667, 0.6667, 0.4264], ["C", 0.8333, 0.0, 0.4264], ["C", 0.6667, 0.1667, 0.4264], ["C", 0.8333, 0.5, 0.4264], ["C", 0.0, 0.8333, 0.4264], ["C", 0.0, 0.3333, 0.4264], ["Si", 0.1667, 0.6667, 0.3894], ["Si", 0.3333, 0.0, 0.3894], ["Si", 0.1667, 0.1667, 0.3894], ["Si", 0.3333, 0.5, 0.3894], ["Si", 0.5, 0.8333, 0.3894], ["Si", 0.5, 0.3333, 0.3894], ["Si", 0.6667, 0.6667, 0.3894], ["Si", 0.8333, 0.0, 0.3894], ["Si", 0.6667, 0.1667, 0.3894], ["Si", 0.8333, 0.5, 0.3894], ["Si", 0.0, 0.8333, 0.3894], ["Si", 0.0, 0.3333, 0.3894], ["C", 1.0, 0.5, 0.3771], ["C", 0.1667, 0.8333, 0.3771], ["C", 0.0, 0.0, 0.3771], ["C", 0.1667, 0.3333, 0.3771], ["C", 0.3333, 0.6667, 0.3771], ["C", 0.3333, 0.1667, 0.3771], ["C", 0.5, 0.5, 0.3771], ["C", 0.6667, 0.8333, 0.3771], ["C", 0.5, 1.0, 0.3771], ["C", 0.6667, 0.3333, 0.3771], ["C", 0.8333, 0.6667, 0.3771], ["C", 0.8333, 0.1667, 0.3771], ["Si", 1.0, 0.5, 0.34], ["Si", 0.1667, 0.8333, 0.34], ["Si", 0.0, 0.0, 0.34], ["Si", 0.1667, 0.3333, 0.34], ["Si", 0.3333, 0.6667, 0.34], ["Si", 0.3333, 0.1667, 0.34], ["Si", 0.5, 0.5, 0.34], ["Si", 0.6667, 0.8333, 0.34], ["Si", 0.5, 1.0, 0.34], ["Si", 0.6667, 0.3333, 0.34], ["Si", 0.8333, 0.6667, 0.34], ["Si", 0.8333, 0.1667, 0.34], ["C", 0.1667, 0.6667, 0.3276], ["C", 0.3333, 0.0, 0.3276], ["C", 0.1667, 0.1667, 0.3276], ["C", 0.3333, 0.5, 0.3276], ["C", 0.5, 0.8333, 0.3276], ["C", 0.5, 0.3333, 0.3276], ["C", 0.6667, 0.6667, 0.3276], ["C", 0.8333, 0.0, 0.3276], ["C", 0.6667, 0.1667, 0.3276], ["C", 0.8333, 0.5, 0.3276], ["C", 0.0, 0.8333, 0.3276], ["C", 0.0, 0.3333, 0.3276], ["H", 0.1667, 0.6667, 0.3066], ["H", 0.3333, 0.0, 0.3066], ["H", 0.1667, 0.1667, 0.3066], ["H", 0.3333, 0.5, 0.3066], ["H", 0.5, 0.8333, 0.3066], ["H", 0.5, 0.3333, 0.3066], ["H", 0.6667, 0.6667, 0.3066], ["H", 0.8333, 0.0, 0.3066], ["H", 0.6667, 0.1667, 0.3066], ["H", 0.8333, 0.5, 0.3066], ["H", 0.0, 0.8333, 0.3066], ["H", 0.0, 0.3333, 0.3066], ["Si", 0.0024, 0.5006, 0.0005], ["Si", 0.167, 0.8342, 0.9997], ["Si", 0.0044, 0.0013, 0.9998], ["Si", 0.1675, 0.3347, 0.0008], ["Si", 0.3357, 0.667, 0.0001], ["Si", 0.3346, 0.1674, 0.0001], ["Si", 0.5022, 0.5042, 0.0], ["Si", 0.6682, 0.8342, 0.9999], ["Si", 0.5026, 0.0027, 0.0], ["Si", 0.6646, 0.334, 0.9998], ["Si", 0.8339, 0.6666, 0.0003], ["Si", 0.8331, 0.1647, 0.0003], ["C", 0.1693, 0.6688, 0.0119], ["C", 0.3346, 0.0005, 0.0121], ["C", 0.1689, 0.1687, 0.0122], ["C", 0.3348, 0.5012, 0.0126], ["C", 0.5013, 0.8349, 0.0118], ["C", 0.4992, 0.3353, 0.0121], ["C", 0.6689, 0.6688, 0.0124], ["C", 0.8358, 0.9991, 0.0119], ["C", 0.6678, 0.1686, 0.0123], ["C", 0.8342, 0.4997, 0.0118], ["C", 0.0003, 0.8327, 0.0121], ["C", 0.9995, 0.3325, 0.0124], ["Si", 0.1673, 0.6674, 0.0493], ["Si", 0.3336, 0.9999, 0.0493], ["Si", 0.1672, 0.1671, 0.0494], ["Si", 0.3337, 0.5, 0.0495], ["Si", 0.5, 0.8335, 0.0492], ["Si", 0.4994, 0.3335, 0.0493], ["Si", 0.6672, 0.6673, 0.0494], ["Si", 0.8338, 0.9993, 0.0492], ["Si", 0.6668, 0.1673, 0.0493], ["Si", 0.8333, 0.4995, 0.0492], ["Si", 0.9997, 0.833, 0.0493], ["Si", 0.9995, 0.3329, 0.0495], ["C", 0.1667, 0.5, 0.0616], ["C", 0.3333, 0.8333, 0.0616], ["C", 0.1667, 1.0, 0.0616], ["C", 0.3333, 0.3333, 0.0616], ["C", 0.5, 0.6667, 0.0616], ["C", 0.5, 0.1667, 0.0616], ["C", 0.6667, 0.5, 0.0616], ["C", 0.8333, 0.8333, 0.0616], ["C", 0.6667, 1.0, 0.0616], ["C", 0.8333, 0.3333, 0.0616], ["C", 0.0, 0.6667, 0.0616], ["C", 0.0, 0.1667, 0.0616], ["Si", 0.1667, 0.5, 0.0988], ["Si", 0.3333, 0.8333, 0.0988], ["Si", 0.1667, 1.0, 0.0988], ["Si", 0.3333, 0.3333, 0.0988], ["Si", 0.5, 0.6667, 0.0988], ["Si", 0.5, 0.1667, 0.0988], ["Si", 0.6667, 0.5, 0.0988], ["Si", 0.8333, 0.8333, 0.0988], ["Si", 0.6667, 1.0, 0.0988], ["Si", 0.8333, 0.3333, 0.0988], ["Si", 0.0, 0.6667, 0.0988], ["Si", 0.0, 0.1667, 0.0988], ["C", 0.1667, 0.6667, 0.1111], ["C", 0.3333, 0.0, 0.1111], ["C", 0.1667, 0.1667, 0.1111], ["C", 0.3333, 0.5, 0.1111], ["C", 0.5, 0.8333, 0.1111], ["C", 0.5, 0.3333, 0.1111], ["C", 0.6667, 0.6667, 0.1111], ["C", 0.8333, 0.0, 0.1111], ["C", 0.6667, 0.1667, 0.1111], ["C", 0.8333, 0.5, 0.1111], ["C", 0.0, 0.8333, 0.1111], ["C", 0.0, 0.3333, 0.1111], ["Si", 0.1667, 0.6667, 0.1482], ["Si", 0.3333, 0.0, 0.1482], ["Si", 0.1667, 0.1667, 0.1482], ["Si", 0.3333, 0.5, 0.1482], ["Si", 0.5, 0.8333, 0.1482], ["Si", 0.5, 0.3333, 0.1482], ["Si", 0.6667, 0.6667, 0.1482], ["Si", 0.8333, 0.0, 0.1482], ["Si", 0.6667, 0.1667, 0.1482], ["Si", 0.8333, 0.5, 0.1482], ["Si", 0.0, 0.8333, 0.1482], ["Si", 0.0, 0.3333, 0.1482], ["C", 1.0, 0.5, 0.1604], ["C", 0.1667, 0.8333, 0.1604], ["C", 0.0, 0.0, 0.1604], ["C", 0.1667, 0.3333, 0.1604], ["C", 0.3333, 0.6667, 0.1604], ["C", 0.3333, 0.1667, 0.1604], ["C", 0.5, 0.5, 0.1604], ["C", 0.6667, 0.8333, 0.1604], ["C", 0.5, 1.0, 0.1604], ["C", 0.6667, 0.3333, 0.1604], ["C", 0.8333, 0.6667, 0.1604], ["C", 0.8333, 0.1667, 0.1604], ["Si", 1.0, 0.5, 0.1975], ["Si", 0.1667, 0.8333, 0.1975], ["Si", 0.0, 0.0, 0.1975], ["Si", 0.1667, 0.3333, 0.1975], ["Si", 0.3333, 0.6667, 0.1975], ["Si", 0.3333, 0.1667, 0.1975], ["Si", 0.5, 0.5, 0.1975], ["Si", 0.6667, 0.8333, 0.1975], ["Si", 0.5, 1.0, 0.1975], ["Si", 0.6667, 0.3333, 0.1975], ["Si", 0.8333, 0.6667, 0.1975], ["Si", 0.8333, 0.1667, 0.1975], ["C", 0.1667, 0.6667, 0.2099], ["C", 0.3333, 0.0, 0.2099], ["C", 0.1667, 0.1667, 0.2099], ["C", 0.3333, 0.5, 0.2099], ["C", 0.5, 0.8333, 0.2099], ["C", 0.5, 0.3333, 0.2099], ["C", 0.6667, 0.6667, 0.2099], ["C", 0.8333, 0.0, 0.2099], ["C", 0.6667, 0.1667, 0.2099], ["C", 0.8333, 0.5, 0.2099], ["C", 0.0, 0.8333, 0.2099], ["C", 0.0, 0.3333, 0.2099], ["H", 0.1667, 0.6667, 0.2309], ["H", 0.3333, 0.0, 0.2309], ["H", 0.1667, 0.1667, 0.2309], ["H", 0.3333, 0.5, 0.2309], ["H", 0.5, 0.8333, 0.2309], ["H", 0.5, 0.3333, 0.2309], ["H", 0.6667, 0.6667, 0.2309], ["H", 0.8333, 0.0, 0.2309], ["H", 0.6667, 0.1667, 0.2309], ["H", 0.8333, 0.5, 0.2309], ["H", 0.0, 0.8333, 0.2309], ["H", 0.0, 0.3333, 0.2309], ["O", 0.4382, 0.9507, 0.6619], ["O", 0.1645, 0.8441, 0.9673], ["Ti", 0.669, 0.0562, 0.8506], ["Ti", 0.1537, 0.4824, 0.9497], ["Nb", 0.8451, 0.9996, 0.5935], ["Nb", 0.8602, 0.5018, 0.844], ["O", 0.2629, 0.6413, 0.6696], ["Nb", 0.0315, 0.328, 0.8409], ["O", 0.0436, 0.999, 0.8588], ["O", 0.8174, 0.3893, 0.623], ["O", 0.8171, 0.7969, 0.8876], ["Nb", 0.4792, 0.3282, 0.5941], ["O", 0.0435, 0.2168, 0.8786], ["O", 0.0758, 0.9804, 0.9162], ["O", 0.2445, 0.9805, 0.8328], ["O", 0.8339, 0.1432, 0.5709], ["O", 0.6453, 0.0035, 0.7056], ["O", 0.5509, 0.5808, 0.8673], ["N", 0.2021, 0.5553, 0.6167], ["O", 0.1675, 0.3475, 0.9684], ["Nb", 0.3355, 0.0516, 0.6698], ["O", 0.5153, 0.5248, 0.9679], ["O", 0.3346, 0.3322, 0.6123], ["N", 0.5828, 0.7872, 0.6601], ["O", 0.8368, 0.4824, 0.9229], ["N", 0.1492, 0.2133, 0.6837], ["O", 0.7889, 0.8233, 0.6192], ["O", 0.1767, 0.21, 0.7546], ["O", 0.8069, 0.8141, 0.8313], ["O", 0.3596, 0.1769, 0.5689], ["Nb", 0.6667, 0.3558, 0.6461], ["O", 0.3187, 0.6541, 0.5701], ["O", 0.1522, 0.9813, 0.6544], ["Nb", 0.707, 0.5022, 0.9436], ["O", 0.8234, 0.6503, 0.9677], ["O", 0.993, 0.5171, 0.5705], ["Nb", 0.5106, 0.155, 0.9419], ["O", 0.6744, 0.1532, 0.9255], ["O", 0.4754, 0.4812, 0.5697], ["N", 0.3416, 0.8464, 0.6158], ["O", 0.9991, 0.4621, 0.8246], ["O", 0.0225, 0.5062, 0.9684], ["O", 0.7236, 0.4561, 0.876], ["Nb", 0.3787, 0.7199, 0.6441], ["O", 0.981, 0.9935, 0.5701], ["O", 0.1346, 0.2911, 0.8141], ["Ti", 0.7688, 0.3275, 0.8961], ["O", 0.3089, 0.0699, 0.7058], ["O", 0.8232, 0.1455, 0.9687], ["O", 0.3188, 0.5532, 0.9227], ["O", 0.1797, 0.8254, 0.5686], ["O", 0.0317, 0.0063, 0.9681], ["O", 0.695, 0.5354, 0.6602], ["O", 0.9855, 0.1168, 0.6193], ["O", 0.4539, 0.2385, 0.6597], ["O", 0.3392, 0.0324, 0.926], ["Nb", 0.0332, 0.0849, 0.6553], ["O", 0.8283, 0.6568, 0.5691], ["O", 0.9159, 0.3908, 0.8718], ["Nb", 0.6686, 0.012, 0.6726], ["O", 0.8621, 0.0419, 0.9222], ["O", 0.4449, 0.2701, 0.8578], ["Nb", 0.1744, 0.6931, 0.5963], ["O", 0.6574, 0.8331, 0.9673], ["Nb", 0.828, 0.5241, 0.5948], ["Nb", 0.5015, 0.6651, 0.9408], ["O", 0.9737, 0.7037, 0.8405], ["Nb", 0.6842, 0.7882, 0.8579], ["Nb", 0.1777, 0.1814, 0.7892], ["O", 0.5052, 0.0041, 0.5687], ["O", 0.5609, 0.8516, 0.845], ["Nb", 0.5206, 0.4137, 0.8843], ["O", 0.5652, 0.3192, 0.9155], ["N", 0.6477, 0.4886, 0.6121], ["Nb", 0.2917, 0.4763, 0.5939], ["O", 0.5241, 0.1924, 0.6153], ["O", 0.3305, 0.3413, 0.8987], ["O", 0.5988, 0.5772, 0.9213], ["O", 0.6833, 0.8488, 0.5707], ["O", 0.0, 0.6695, 0.6115], ["N", 0.6427, 0.3351, 0.9661], ["N", 0.8569, 0.019, 0.6689], ["Ti", 0.1704, 0.9921, 0.9482], ["O", 0.5675, 0.8359, 0.9235], ["O", 0.3365, 0.653, 0.9674], ["Ti", 0.7193, 0.0167, 0.9424], ["Nb", 0.4159, 0.1439, 0.8289], ["O", 0.0511, 0.3852, 0.9202], ["Nb", 0.5146, 0.0152, 0.6045], ["Ti", 0.023, 0.8911, 0.8317], ["O", 0.7721, 0.9869, 0.8723], ["Nb", 0.1655, 0.13, 0.7146], ["O", 0.202, 0.4807, 0.8627], ["O", 0.6719, 0.0074, 0.616], ["O", 0.514, 0.0168, 0.9674], ["O", 0.5485, 0.0863, 0.8254], ["O", 0.4703, 0.6144, 0.6224], ["O", 0.6717, 0.3541, 0.5698], ["Nb", 0.9477, 0.9918, 0.893], ["O", 0.7123, 0.4216, 0.8233], ["O", 0.8467, 0.1715, 0.8346], ["N", 0.1643, 0.349, 0.5711], ["O", 0.0094, 0.9664, 0.7168], ["Nb", 0.1855, 0.3928, 0.8944], ["O", 0.3341, 0.154, 0.9674], ["O", 0.693, 0.2128, 0.6641], ["Nb", 0.6483, 0.679, 0.6399], ["O", 0.65, 0.1664, 0.8756], ["O", 0.3638, 0.2141, 0.7984], ["O", 0.0553, 0.9931, 0.7988]]}, "definitions": "The barrier for holes is the channel's valence edge less the insulator's, and that for electrons is the insulator's conduction edge less the channel's. By our own rule, the glass's valence edge passes over one filled level for every 20 anions, which in oxides usually puts it 0.2 to 0.7 eV under the highest, and with nitrogen can put it further. Its conduction edge passes over up to as many empty levels that are spread over fewer than ten atoms.", "run_times": ["r²SCAN and HSE06 on the channel's crystal (8 atoms): 8 s on 16 vCPUs (Intel Xeon).", "melt, quench and vibrations of the glass with PET-MAD, 6 runs (102 atoms): 1,437 to 2,042 s each on 4 vCPUs (AMD EPYC, Intel Xeon).", "r²SCAN relaxation of the glass in the DFT code, 6 runs (102 atoms): 473 to 756 s each on 16 vCPUs (AMD EPYC, Intel Xeon).", "levels of the glass in the DFT code, once with HSE06 and twice with dielectric-dependent PBE0, 6 runs (102 atoms): 294 to 626 s each on 16 vCPUs (AMD EPYC, Intel Xeon).", "melt and quench of the insulator on the channel with PET-MAD, 10 runs (278 atoms): 793 to 4,846 s each on 16 vCPUs (AMD EPYC, Intel Xeon).", "r²SCAN relaxation of the stack in the DFT code, 10 runs (374 atoms): 281 to 1,513 s each on 16 vCPUs (AMD EPYC, Intel Xeon)."]}